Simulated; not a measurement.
{"formula": "Y4RuGa", "space_group": "C2/c", "property": "magnetic moments under pressure", "method": {"name": "r²SCAN, from cells of slightly less and more volume with the shape and atoms relaxed, at 0 K", "program": "dft", "known_error": "In our tests of r²SCAN on three strongly magnetic metals, the net moment's fall with pressure was within 12% of the measured one in two of them, but three times too small in YFe₂, and in 29 crystals whose d ln m/d ln V was 1 or more, another meta-GGA found no magnetic order in half, and typically differed by a factor of two in the rest."}, "caution": "Some of these results are doubtful; see the notes after them.", "structure": {"cell": {"a": 8.944, "b": 13.291, "c": 6.269, "beta": 121.43}, "sites": [["Y", "8f", 0.1214, 0.1779, 0.0909], ["Y", "8f", 0.212, 0.4367, 0.2996], ["Ru", "4e", 0, 1.0005, 0.25], ["Ga", "4e", 0, 0.6325, 0.25]], "relaxed_in": "r²SCAN", "starting_structure": "a calculated one from the Alexandria database"}, "values": {"log_moment_slope_with_log_volume": 5.74, "hydrostatic_bulk_modulus_GPa": 48.2}, "ground_state": {"method": "r²SCAN", "program": "dft", "energy_above_hull_meV_per_atom": 53, "magnetic_order": "ferromagnetic", "kind_of_order_is_decided_in_this_method": false}, "notes_on_the_results": {"notes": ["With 2% less and more volume (steps of 0.02 in ln V), and the shape and atoms relaxed, in the same magnetic order, the pressure changes by +1.03 and −0.90 GPa, which is a bulk modulus of 48.2 GPa. Each 1% of volume changes a by 0.34%, b by 0.42% and c by 0.32%, and the angles too.", "The integral of the spin density's size, which is 0.15 μB per atom, changes by −9.30% when squeezed and by +13.64% when stretched, so d ln m/d ln V is 5.74. The net moment changes by −0.051 and +0.063 μB per formula unit.", "Its elastic constants give a hydrostatic bulk modulus of 45.3 GPa instead, so the modulus and any slopes are rough.", "The remaining notes are on the crystal's structure and ground state.", "The magnetic order is undecided, since the lowest states are too close to rank with confidence. DFT often gives a metal weak moments that the real one lacks, so this one's may not be real."]}, "run_times": {"this_property": ["r²SCAN relaxation in a fixed cell, 7 runs (12 atoms, 288 k-points, spin-polarised): from 2.1 min (2 steps) to 5.4 min (5 steps) on 16 vCPUs (Intel Xeon), summing to 27 min."]}}